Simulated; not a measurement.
{"formula": "NiO2", "space_group": "P-3m1", "property": "electronic permittivity and Born charges", "method": {"name": "HSE06 perturbation theory, with the ions held, on the structure from r²SCAN+U+rVV10 (U = 2.4 eV on Ni)", "program": "dft", "known_error": "In our tests of HSE06 on 19 crystals without moments, the electronic permittivity was typically 2% from the measured one, and at worst 35% too low."}, "notes": ["The indices and the reflectance, at normal incidence, hold well below the gap and above the vibrations, and the polarisability is by Clausius and Mossotti's relation. A single permittivity is a mean over directions, and the single index and the reflectance follow from the mean electronic permittivity. The principal indices are listed lowest first, and the birefringence is their spread.", "Tensors have x along a and y in the plane of a and b, and a Born tensor is that of the atom at its site's listed position, with a row for each direction of the field.", "The structure's stability wasn't tested in HSE06.", "The remaining notes are on the crystal's structure and ground state.", "In a compound of low-spin Fe, Co or Ni without moments, the gap in r²SCAN+U+rVV10 can be too wide as well as too narrow."], "caution": "Some of these results are doubtful; see the notes after them.", "structure": {"cell": {"a": 2.77, "c": 4.349}, "sites": [["Ni", "1a", 0, 0, 0], ["O", "2d", "1/3", "2/3", 0.2171]], "relaxed_in": "r²SCAN+U+rVV10 (U = 2.4 eV on Ni)", "starting_structure": "a calculated one from the Materials Project"}, "values": {"electronic_permittivity": 8.97, "refractive_index": 3.0, "principal_refractive_indices": [1.857, 3.425, 3.425], "birefringence": 1.568, "reflectance_below_the_gap": 0.249, "electronic_polarisability_Å3_per_formula_unit": 5.01, "electronic_permittivity_tensor": [[11.7, 0, 0], [0, 11.7, 0], [0, 0, 3.45]], "born_charges_e": [{"site": "Ni", "mean": 3.53, "tensor": [[4.98, 0, 0], [0, 4.98, 0], [0, 0, 0.63]]}, {"site": "O", "mean": -1.77, "tensor": [[-2.49, 0, 0], [0, -2.49, 0], [0, 0, -0.31]]}]}, "ground_state": {"method": "r²SCAN+U+rVV10", "program": "dft", "energy_above_hull_meV_per_atom": 151, "magnetic_order": "none"}, "notes_on_the_results": {"notes": ["Where the gap without exact exchange is narrow or closed, as it is here, HSE06's electronic permittivity can be far off."]}, "run_times": {"this_property": ["HSE06 single point (3 atoms, 196 k-points): 10 s on 16 vCPUs (AMD EPYC).", "HSE06 DFPT permittivity and Born charges with their ground state (3 atoms, 196 k-points, 256-point k-mesh for the field's response in a reduced basis, 75-point k-mesh for the exact exchange in that response): 84 s on 16 vCPUs (Intel Xeon).", "Together these used 25 vCPU-minutes."]}}